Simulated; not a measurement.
{"material": "amorphous W₆₄Ta₂₄Cu₁₂", "family": "amorphous metals", "design": {"base": "W", "second": "Cu", "second_percent": 12, "third": "Ta", "third_percent": 24, "fourth": null, "fourth_percent": 0}, "nominal_atomic_percent": {"Cu": 12.0, "Ta": 24.0, "W": 64.0}, "method": "One cell of this glass, which learned potentials quenched from the melt and DFT then relaxed. One cell's values scatter about the glass's. So fast a quench leaves more disorder than a real glass has, and the composition may really crystallise or unmix. VASP then calculated the cells in r²SCAN at one k-point, without spin. A cell counts as relaxed if no force is over 0.15 eV/Å. For the moduli, our DFT code relaxed the atoms of this cell further, to a tolerance of 0.01 eV/Å, in r²SCAN at one k-point, at VASP's volume and with spin treated as in VASP. No atom moved by more than 0.02 Å. Our DFT code then relaxed the atoms again under each of six strains, at ±1%. A cell gives no moduli if an atom then moves by over 0.15 Å. One k-point is coarse for a metal, so a finer mesh could move the moduli either way. The moduli are Voigt's averages, an upper bound. Neighbours are counted within the mean of their solid-angle shells, and their means are over the atoms. The mean bond length averages each kind of bond's median. The formation energy is from the elements' crystals and molecules, whose runs had their own cutoff and k-meshes, with no correction.", "check_against_measurements": {"summary": "Against measurements on amorphous metals, this method's mean error, and its root-mean-square error in a change, were: density 3% high and 9% (31 cases); Young's modulus 9% low and 17% (58 cases, and 2 with no value). Over amorphous materials of all sorts, they were 1% high and 2% for 50 bond lengths, and 1% high and 13% for 53 coordination numbers. No formation energy or thermal conductivity was compared. Magnetisations were compared almost only for alloys rich in Fe, Co and Ni. The spins start parallel, so a dilute alloy can keep a moment here and really be no ferromagnet, as Co₄₅Y₅₅ did, with 0.12 T. Moduli for which DFT relaxed the atoms under strain, as here, weren't compared with measurements. In those that were, a learned potential proposed how the atoms shift, which relaxes them less fully, and so gives stiffer values. So this record's method is probably further below measured moduli, on average, than that comparison shows.", "properties": {"density": {"bar": "missed, with an error in a change of 9%, against a bar of 5.5% and 80% for predicting no change", "least_change_taken_as_resolved": "10%"}, "Young's modulus": {"bar": "unchecked", "least_change_taken_as_resolved": "22%"}}}, "atoms_in_the_cell": {"Cu": 12, "Ta": 24, "W": 64}, "density_g_per_cm3": 17.079, "youngs_modulus_gpa": 166.409, "mean_coordination": 12.86, "mean_bond_length_angstrom": 2.89, "formation_energy_ev_per_atom": 0.351, "bulk_modulus_gpa": 240.785, "shear_modulus_gpa": 60.084, "failures": [], "structure_from_the_learned_potential": {"cubic_cell_side_angstrom": 11.792, "positions_angstrom": {"Cu": [[7.114, 3.765, 11.205], [4.628, 4.886, 1.603], [0.456, 1.493, 6.237], [11.17, 8.748, 7.993], [3.812, 4.838, 5.927], [8.519, 7.062, 3.309], [9.746, 8.051, 5.44], [2.135, 3.038, 10.243], [11.432, 2.647, 11.362], [3.814, 7.097, 0.847], [4.719, 3.521, 11.455], [4.541, 9.501, 7.504]], "Ta": [[1.271, 7.852, 2.989], [6.157, 5.132, 4.111], [7.829, 9.026, 1.858], [2.962, 11.042, 8.765], [2.221, 3.017, 1.081], [11.166, 6.16, 4.104], [10.931, 11.733, 4.708], [7.32, 0.471, 5.929], [11.368, 3.822, 1.987], [9.484, 4.766, 11.745], [6.602, 1.308, 11.043], [9.234, 2.469, 9.916], [7.24, 2.633, 8.115], [3.582, 8.233, 9.872], [3.615, 6.422, 3.618], [0.329, 3.976, 6.397], [2.023, 8.837, 7.364], [6.324, 7.827, 8.634], [5.272, 10.866, 1.039], [6.528, 5.313, 7.065], [10.454, 11.768, 10.886], [2.56, 1.891, 7.764], [1.282, 0.63, 10.686], [4.655, 3.582, 8.933]], "W": [[4.801, 7.39, 5.918], [2.607, 0.295, 1.348], [3.814, 0.093, 3.634], [10.702, 3.011, 4.542], [0.229, 9.044, 5.407], [9.799, 11.193, 1.911], [6.9, 3.295, 2.025], [5.158, 2.739, 6.356], [8.927, 1.503, 3.491], [3.222, 9.168, 4.799], [5.677, 7.801, 2.812], [9.709, 1.494, 6.83], [1.262, 7.779, 0.051], [7.106, 0.233, 2.304], [1.911, 4.606, 8.309], [3.339, 9.31, 2.159], [1.968, 11.347, 5.934], [9.526, 10.32, 6.794], [10.608, 8.92, 3.109], [9.091, 9.563, 9.336], [3.914, 6.298, 8.21], [8.944, 4.548, 2.885], [10.272, 9.127, 0.163], [11.762, 1.126, 1.737], [3.926, 1.026, 10.702], [4.748, 1.809, 1.494], [9.421, 4.082, 7.342], [1.489, 1.748, 3.875], [11.354, 6.498, 7.001], [8.578, 10.232, 4.326], [5.398, 0.681, 8.385], [1.238, 10.719, 3.426], [0.629, 10.313, 0.942], [5.806, 10.059, 4.217], [1.813, 5.603, 1.649], [0.031, 11.336, 7.998], [10.947, 4.755, 9.194], [10.551, 7.179, 10.16], [1.177, 6.95, 9.136], [8.002, 5.315, 9.457], [8.139, 7.669, 11.029], [10.432, 6.785, 1.383], [1.893, 6.624, 5.883], [8.184, 0.149, 8.781], [3.122, 10.15, 11.392], [7.228, 7.921, 5.447], [0.669, 9.615, 10.01], [5.853, 1.751, 4.094], [3.798, 3.327, 3.629], [0.497, 5.106, 11.285], [6.95, 9.954, 7.138], [3.035, 5.464, 10.807], [8.844, 7.238, 7.815], [5.741, 8.472, 11.747], [5.795, 10.38, 9.917], [7.232, 6.013, 1.165], [5.608, 5.943, 10.563], [11.684, 2.201, 8.682], [9.031, 1.989, 0.841], [8.872, 5.66, 5.433], [4.548, 0.022, 6.066], [7.931, 10.83, 11.617], [1.556, 4.571, 4.04], [7.803, 3.196, 5.297]]}}, "structure_relaxed_by_dft": {"cubic_cell_side_angstrom": 11.794, "positions_angstrom": {"Cu": [[6.994, 3.793, 11.247], [4.695, 4.835, 1.594], [0.412, 1.519, 6.195], [11.126, 8.776, 8.036], [3.503, 4.569, 6.119], [8.511, 7.156, 3.339], [9.652, 8.223, 5.568], [2.225, 3.0, 10.268], [11.467, 2.655, 11.319], [3.8, 7.089, 0.858], [4.581, 3.513, 11.4], [4.57, 9.411, 7.427]], "Ta": [[1.255, 7.951, 2.954], [6.23, 5.171, 4.026], [7.811, 9.012, 1.799], [3.033, 11.044, 8.761], [2.214, 3.042, 1.114], [11.11, 6.238, 4.133], [10.761, 11.733, 4.762], [7.538, 0.459, 5.979], [11.286, 3.804, 1.996], [9.442, 4.732, 11.746], [6.613, 1.302, 11.118], [9.234, 2.466, 9.95], [7.253, 2.668, 8.122], [3.581, 8.238, 9.877], [3.551, 6.339, 3.573], [0.46, 4.017, 6.397], [2.011, 8.866, 7.341], [6.325, 7.806, 8.638], [5.26, 10.893, 1.047], [6.51, 5.294, 7.02], [10.495, 11.767, 10.708], [2.626, 1.962, 7.627], [1.321, 0.61, 10.647], [4.67, 3.648, 8.852]], "W": [[4.677, 7.249, 5.863], [2.659, 0.331, 1.34], [3.762, 0.125, 3.67], [10.61, 3.119, 4.605], [0.204, 9.096, 5.421], [9.867, 11.18, 1.849], [7.006, 3.22, 2.02], [5.222, 2.659, 6.269], [8.981, 1.55, 3.437], [3.22, 9.172, 4.801], [5.655, 7.734, 2.879], [9.81, 1.442, 7.159], [1.244, 7.788, 0.017], [7.186, 0.207, 2.224], [1.89, 4.632, 8.426], [3.356, 9.345, 2.18], [2.018, 11.427, 5.842], [9.707, 10.561, 7.042], [10.554, 8.988, 3.159], [8.861, 9.445, 9.34], [3.921, 6.279, 8.232], [8.927, 4.635, 2.945], [10.283, 9.133, 0.115], [0.014, 1.123, 1.629], [3.948, 1.001, 10.708], [4.817, 1.868, 1.47], [9.442, 4.054, 7.241], [1.386, 1.762, 3.835], [11.368, 6.568, 6.959], [8.501, 10.249, 4.266], [5.401, 0.713, 8.376], [1.202, 10.772, 3.416], [0.632, 10.347, 0.934], [5.881, 10.039, 4.237], [1.716, 5.614, 1.661], [0.348, 11.334, 7.957], [10.916, 4.77, 9.176], [10.544, 7.155, 10.171], [1.157, 6.979, 9.136], [7.972, 5.237, 9.439], [8.118, 7.593, 11.049], [10.417, 6.793, 1.39], [1.893, 6.639, 5.875], [8.015, 0.119, 8.886], [3.118, 10.161, 11.413], [7.1, 7.857, 5.456], [0.725, 9.597, 9.996], [5.945, 1.604, 4.074], [3.792, 3.193, 3.693], [0.463, 5.105, 11.296], [7.07, 9.923, 7.143], [2.993, 5.496, 10.783], [8.855, 7.145, 7.814], [5.756, 8.447, 11.746], [5.717, 10.375, 9.92], [7.216, 6.038, 1.228], [5.568, 5.946, 10.576], [11.785, 2.265, 8.692], [9.084, 1.956, 0.796], [8.816, 5.755, 5.479], [4.677, 11.743, 6.056], [7.932, 10.782, 11.569], [1.565, 4.512, 3.973], [7.796, 3.14, 5.32]]}}, "run_times": ["tight r²SCAN relaxation in our DFT code, 5 runs (100 atoms): 37 to 102 s each on 16 vCPUs (AMD EPYC, Intel Xeon).", "r²SCAN relaxations in our DFT code at a strain of each sign, 25 runs (100 atoms): 84 to 249 s each on 16 vCPUs (AMD EPYC, Intel Xeon)."]}